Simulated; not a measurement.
{"series": "Core levels of the products of the adsorption of the chlorosilanes on bare Ru(0001)", "what_changes": "the number of Cl", "about": "These values are gathered from the members' own records, and the series may have further members that aren't given here. A pair of members is compared in the methods that have both. The methods disagree on it if two put it in opposite orders, each by more than any stated margin, and it's otherwise too close to tell if one is within that margin. Signs are counted likewise. A percentage is null where the mean size is within the margin. Agreement between methods doesn't show that they're right.", "quantities": [{"quantity": "Si 2p3/2 binding energy from the Fermi level, in eV", "methods_and_checks": ["Plane-wave PAW DFT in VASP 6.6.1, as the difference of total energies with and without a core hole, corrected on a surface for the hole's periodic images. Each functional takes the same structure, which r²SCAN+rVV10 in our DFT code relaxed, mostly from a learned potential's proposal. Each element's binding energies are tied to one measured line, so the functionals' agreement on their size shows little, and it's their changes between members that test them. The runs have a frozen core, and on our test molecules r²SCAN's 2p shifts of Al, Si, P and S were on average 6 to 7% larger than all-electron PySCF's, by up to 0.6 eV, and some metals' were off by as large a share or more. A small shift whose initial- and final-state parts nearly cancel can be off by a larger one. A member with unlike atoms of an element gives the sort that its note names. Unless the quantity names an element, that atom can be of another element from one member to the next, as the one that binds comes first. Outside metals each face has its own zero, its vacuum level, so a change of binding energy between faces includes that of their potentials, and spectra wouldn't show it as it stands. Members can differ in their site and coverage, and their own records have the known errors."], "members": [{"member": "SiH4", "note": "2p3/2 of Si in SiH, bonded to H, and to 3 Ru of the surface; its sort is unchecked against measurements", "r²SCAN": 99.18, "RPBE": 99.24, "PBEsol": 99.32}, {"member": "SiH3Cl", "note": "2p3/2 of Si in ClSi, bonded to Cl, and to 3 Ru of the surface; its sort is unchecked against measurements", "r²SCAN": 99.77, "RPBE": 99.79, "PBEsol": 99.87}, {"member": "SiH2Cl2", "note": "2p3/2 of Si in Cl2Si, bonded to 2 Cl, and to 3 Ru of the surface; its sort is unchecked against measurements", "r²SCAN": 100.2, "RPBE": 100.2, "PBEsol": 100.27}, {"member": "SiHCl3", "note": "2p3/2 of Si in Cl2Si, bonded to 2 Cl, and to 3 Ru of the surface; its sort is unchecked against measurements", "r²SCAN": 100.14, "RPBE": 100.14, "PBEsol": 100.22}, {"member": "SiCl4", "note": "2p3/2 of Si in Cl3Si, bonded to 3 Cl, and to 2 Ru of the surface; its sort is unchecked against measurements", "r²SCAN": 101.39, "RPBE": 101.32, "PBEsol": 101.34}], "agreement": {"margin": 0.1, "all methods": {"on_each_member's_sign": {"agree": 5, "disagree": 0}, "on_each_pair's_order": {"agree": 9, "disagree": 0, "too_close_to_tell": 1}}, "RPBE against r²SCAN": {"on_each_member's_sign": {"agree": 5, "disagree": 0}, "on_each_pair's_order": {"agree": 9, "disagree": 0, "too_close_to_tell": 1}, "mean_difference": 0.002, "mean_absolute_difference_as_percent_of_the_mean_size": 0.0, "mean_absolute_difference_in_changes_between_members_as_percent_of_their_mean_size": 5.8}, "PBEsol against r²SCAN": {"on_each_member's_sign": {"agree": 5, "disagree": 0}, "on_each_pair's_order": {"agree": 9, "disagree": 0, "too_close_to_tell": 1}, "mean_difference": 0.068, "mean_absolute_difference_as_percent_of_the_mean_size": 0.1, "mean_absolute_difference_in_changes_between_members_as_percent_of_their_mean_size": 8.5}}}, {"quantity": "shift of the named atom's line from the free molecule's, in eV", "methods_and_checks": ["Plane-wave PAW DFT in VASP 6.6.1, as the difference of total energies with and without a core hole, corrected on a surface for the hole's periodic images. Each functional takes the same structure, which r²SCAN+rVV10 in our DFT code relaxed, mostly from a learned potential's proposal. Each element's binding energies are tied to one measured line, so the functionals' agreement on their size shows little, and it's their changes between members that test them. The runs have a frozen core, and on our test molecules r²SCAN's 2p shifts of Al, Si, P and S were on average 6 to 7% larger than all-electron PySCF's, by up to 0.6 eV, and some metals' were off by as large a share or more. A small shift whose initial- and final-state parts nearly cancel can be off by a larger one. A member with unlike atoms of an element gives the sort that its note names. Unless the quantity names an element, that atom can be of another element from one member to the next, as the one that binds comes first. Outside metals each face has its own zero, its vacuum level, so a change of binding energy between faces includes that of their potentials, and spectra wouldn't show it as it stands. Members can differ in their site and coverage, and their own records have the known errors."], "members": [{"member": "SiH4", "note": "2p3/2 of Si in SiH, bonded to H, and to 3 Ru of the surface; counted from free SiH4's Si bonded to 4 H; its sort is unchecked against measurements", "r²SCAN": -2.88, "RPBE": -2.99, "PBEsol": -2.61}, {"member": "SiH3Cl", "note": "2p3/2 of Si in ClSi, bonded to Cl, and to 3 Ru of the surface; counted from free SiH3Cl's Si bonded to 3 H and Cl; its sort is unchecked against measurements", "r²SCAN": -3.24, "RPBE": -3.32, "PBEsol": -2.95}, {"member": "SiH2Cl2", "note": "2p3/2 of Si in Cl2Si, bonded to 2 Cl, and to 3 Ru of the surface; counted from free SiH2Cl2's Si bonded to 2 H and 2 Cl; its sort is unchecked against measurements", "r²SCAN": -3.6, "RPBE": -3.62, "PBEsol": -3.29}, {"member": "SiHCl3", "note": "2p3/2 of Si in Cl2Si, bonded to 2 Cl, and to 3 Ru of the surface; counted from free SiHCl3's Si bonded to H and 3 Cl; its sort is unchecked against measurements", "r²SCAN": -4.36, "RPBE": -4.31, "PBEsol": -3.99}, {"member": "SiCl4", "note": "2p3/2 of Si in Cl3Si, bonded to 3 Cl, and to 2 Ru of the surface; counted from free SiCl4's Si bonded to 4 Cl; its sort is unchecked against measurements", "r²SCAN": -3.77, "RPBE": -3.73, "PBEsol": -3.47}], "agreement": {"margin": 0.1, "all methods": {"on_each_member's_sign": {"agree": 5, "disagree": 0}, "on_each_pair's_order": {"agree": 10, "disagree": 0}}, "RPBE against r²SCAN": {"on_each_member's_sign": {"agree": 5, "disagree": 0}, "on_each_pair's_order": {"agree": 10, "disagree": 0}, "mean_difference": -0.024, "mean_absolute_difference_as_percent_of_the_mean_size": 1.7, "mean_absolute_difference_in_changes_between_members_as_percent_of_their_mean_size": 12.6}, "PBEsol against r²SCAN": {"on_each_member's_sign": {"agree": 5, "disagree": 0}, "on_each_pair's_order": {"agree": 10, "disagree": 0}, "mean_difference": 0.308, "mean_absolute_difference_as_percent_of_the_mean_size": 8.6, "mean_absolute_difference_in_changes_between_members_as_percent_of_their_mean_size": 6.3}}}, {"quantity": "shift from the substrate's own line, of a surface atom that the species has changed, in eV", "methods_and_checks": ["Plane-wave PAW DFT in VASP 6.6.1, as the difference of total energies with and without a core hole, corrected on a surface for the hole's periodic images. Each functional takes the same structure, which r²SCAN+rVV10 in our DFT code relaxed, mostly from a learned potential's proposal. Each element's binding energies are tied to one measured line, so the functionals' agreement on their size shows little, and it's their changes between members that test them. The runs have a frozen core, and on our test molecules r²SCAN's 2p shifts of Al, Si, P and S were on average 6 to 7% larger than all-electron PySCF's, by up to 0.6 eV, and some metals' were off by as large a share or more. A small shift whose initial- and final-state parts nearly cancel can be off by a larger one. A member with unlike atoms of an element gives the sort that its note names. Unless the quantity names an element, that atom can be of another element from one member to the next, as the one that binds comes first. Outside metals each face has its own zero, its vacuum level, so a change of binding energy between faces includes that of their potentials, and spectra wouldn't show it as it stands. Members can differ in their site and coverage, and their own records have the known errors."], "members": [{"member": "SiH4", "note": "3d5/2 of surface Ru bonded to H and 9 Ru, and to Si of the species; its sort is unchecked against measurements", "r²SCAN": -0.36, "RPBE": -0.35, "PBEsol": -0.36}, {"member": "SiH3Cl", "note": "3d5/2 of surface Ru bonded to H and 9 Ru, and to Si of the species; its sort is unchecked against measurements", "r²SCAN": -0.37, "RPBE": -0.36, "PBEsol": -0.38}, {"member": "SiH2Cl2", "note": "3d5/2 of surface Ru bonded to H and 9 Ru, and to Si of the species; its sort is unchecked against measurements", "r²SCAN": -0.35, "RPBE": -0.34, "PBEsol": -0.36}, {"member": "SiHCl3", "note": "3d5/2 of surface Ru bonded to H and 9 Ru, and to Si of the species; its sort is unchecked against measurements", "r²SCAN": -0.35, "RPBE": -0.34, "PBEsol": -0.36}, {"member": "SiCl4", "note": "3d5/2 of surface Ru bonded to 9 Ru, and to Si of the species; its sort is unchecked against measurements", "r²SCAN": -0.38, "RPBE": -0.37, "PBEsol": -0.38}], "agreement": {"margin": 0.1, "all methods": {"on_each_member's_sign": {"agree": 5, "disagree": 0}, "on_each_pair's_order": {"agree": 0, "disagree": 0, "too_close_to_tell": 10}}, "RPBE against r²SCAN": {"on_each_member's_sign": {"agree": 5, "disagree": 0}, "on_each_pair's_order": {"agree": 0, "disagree": 0, "too_close_to_tell": 10}, "mean_difference": 0.01, "mean_absolute_difference_as_percent_of_the_mean_size": 2.8, "mean_absolute_difference_in_changes_between_members_as_percent_of_their_mean_size": null}, "PBEsol against r²SCAN": {"on_each_member's_sign": {"agree": 5, "disagree": 0}, "on_each_pair's_order": {"agree": 0, "disagree": 0, "too_close_to_tell": 10}, "mean_difference": -0.006, "mean_absolute_difference_as_percent_of_the_mean_size": 1.7, "mean_absolute_difference_in_changes_between_members_as_percent_of_their_mean_size": null}}}, {"quantity": "Cl 2p3/2 binding energy from the Fermi level, in eV", "methods_and_checks": ["Plane-wave PAW DFT in VASP 6.6.1, as the difference of total energies with and without a core hole, corrected on a surface for the hole's periodic images. Each functional takes the same structure, which r²SCAN+rVV10 in our DFT code relaxed, mostly from a learned potential's proposal. Each element's binding energies are tied to one measured line, so the functionals' agreement on their size shows little, and it's their changes between members that test them. The runs have a frozen core, and on our test molecules r²SCAN's 2p shifts of Al, Si, P and S were on average 6 to 7% larger than all-electron PySCF's, by up to 0.6 eV, and some metals' were off by as large a share or more. A small shift whose initial- and final-state parts nearly cancel can be off by a larger one. A member with unlike atoms of an element gives the sort that its note names. Unless the quantity names an element, that atom can be of another element from one member to the next, as the one that binds comes first. Outside metals each face has its own zero, its vacuum level, so a change of binding energy between faces includes that of their potentials, and spectra wouldn't show it as it stands. Members can differ in their site and coverage, and their own records have the known errors."], "members": [{"member": "SiH3Cl", "note": "2p3/2 of Cl in ClSi, bonded to Si; its sort is unchecked against measurements", "r²SCAN": 199.14, "RPBE": 199.16, "PBEsol": 199.12}, {"member": "SiH2Cl2", "note": "2p3/2 of Cl in Cl2Si, bonded to Si, and to Ru of the surface; its sort is unchecked against measurements", "r²SCAN": 198.86, "RPBE": 198.88, "PBEsol": 198.87}, {"member": "SiHCl3", "note": "2p3/2 of Cl, bonded to 3 Ru of the surface; its sort is unchecked against measurements", "r²SCAN": 198.79, "RPBE": 198.87, "PBEsol": 198.92}, {"member": "SiCl4", "note": "2p3/2 of Cl, bonded to 3 Ru of the surface; its sort is unchecked against measurements", "r²SCAN": 198.8, "RPBE": 198.87, "PBEsol": 198.93}], "agreement": {"margin": 0.1, "all methods": {"on_each_member's_sign": {"agree": 4, "disagree": 0}, "on_each_pair's_order": {"agree": 3, "disagree": 0, "too_close_to_tell": 3}}, "RPBE against r²SCAN": {"on_each_member's_sign": {"agree": 4, "disagree": 0}, "on_each_pair's_order": {"agree": 3, "disagree": 0, "too_close_to_tell": 3}, "mean_difference": 0.0475, "mean_absolute_difference_as_percent_of_the_mean_size": 0.0, "mean_absolute_difference_in_changes_between_members_as_percent_of_their_mean_size": 20.7}, "PBEsol against r²SCAN": {"on_each_member's_sign": {"agree": 4, "disagree": 0}, "on_each_pair's_order": {"agree": 3, "disagree": 0, "too_close_to_tell": 3}, "mean_difference": 0.0625, "mean_absolute_difference_as_percent_of_the_mean_size": 0.0, "mean_absolute_difference_in_changes_between_members_as_percent_of_their_mean_size": 51.4}}}]}